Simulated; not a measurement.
{"material": "amorphous Er₀.₇Al₀.₃O₀.₉₁N₀.₃₉ on monolayer WSe₂", "family": "amorphous insulators on monolayer channels", "design": {"channel": "WSe2", "host": "Er", "guest": "Al", "share": 0.3, "nitrogen": 0.3}, "what": "one periodic stack of amorphous Er₀.₇Al₀.₃O₀.₉₁N₀.₃₉ and monolayer WSe₂, with two interfaces", "formula": "Al17Er40W12H8N23O55Se24", "method": "A stack is periodic, with one perfect trigonal prismatic sheet of 12 formula units between the two faces of a film of the insulator. The film was melted and quenched alone by the learned potential PET-MAD, with every mass set to 25 u, and four hydrogens on each face, which extra anions balance (two H₂O in an oxide). Restraints kept it within 21 Å, the anions apart, and each hydrogen on an anion near its face. That potential, with D3's dispersion, laid the sheet on the film and set the stack's height. Then r²SCAN+rVV10 relaxed its atoms for up to about eight steps at Γ, and r²SCAN at one other k-point lined up the sheet and the film's middle by the potentials at their atoms. The insulator's edges are medians over 6 cells of the glass alone, which PET-MAD quenched and r²SCAN relaxed. They are from PBE0 with 1/ε∞ of exact exchange, in one snapshot of PET-MAD's zero-point and 300 K vibrations. The sheet is cut from the 2H crystal, as r²SCAN+rVV10 relaxes that. Its edges are the free sheet's in HSE06, each moved as spin–orbit coupling moves r²SCAN's. The code is our DFT code, but for the crystal, the spin–orbit shifts and the glass's ε∞, which are VASP's.", "check_against_measurements": {"summary": "This method failed its check, against 20 barriers for holes by photoemission on MoS₂ and WS₂ of one or more layers. A change of insulator was 1.31 eV off (root mean square), where 0.5 was allowed and predicting no change gives 1.28. The values were 1.0 eV off, and the worst, one each of TiO₂ and ZnO, 2.5 eV. Three changes of channel on silica were 0.95 eV off, against 0.57. Six conduction edges by internal photoemission were from 0.4 eV too low to 1.4 eV too high. These figures are from before hydrogen was tethered to the anions in the melt. The channel's gap, which the barrier for electrons subtracts, is unchecked, as are the density, the permittivity and the bonds.", "properties": {}}, "known_limit": "Where our DFT code holds a lanthanide's 4f shell in the core, it uses pslibrary's PAW files with an added f projector. That projector was set by agreement with VASP, so a repeat in VASP isn't wholly independent.", "caveats": ["The barriers rest on the dipoles of the film's faces, which the potential and the assumed amount of hydrogen set, and the standard errors leave that out. The potential feels no long-range field, and nothing keeps a film unpolarised. So a stack's barriers are for the film's middle, between faces whose own can differ by 2 eV. An insulator that is grown on a sheet may meet it quite differently, and its screening of the sheet's gap isn't included.", "A stack has a gap if r²SCAN gives it over 0.3 eV at its one k-point. The others are averaged in, and the mean is unsound if they are the majority.", "The learned potential treated Er as Y. DFT has Er with its 4f shell in the core, so the edges leave out any 4f levels.", "By our own rule, a cell is partly crystallised if its cations' strongest Bragg peak is over half a perfect crystal's. Glassy ones have 0.15 to 0.4 of it, and some lie between.", "The hybrid's gaps of these glasses can miss those of real films by about 2 eV either way. Silica's is 9.9 eV against a measured 8.9 (Afanas'ev and Stesmans, 2000).", "The quick quench leaves defects in some films, such as molecules of water, or silicon with under four anions."], "this_stack": {"electron_barrier_ev": 2.328, "hole_barrier_ev": -0.046, "r2scan_gap_at_one_k_point_ev": 0.572}, "mean_of_all_stacks": {"electron_barrier_ev": 2.279, "hole_barrier_ev": 0.004, "percent_with_a_gap": 87.5}, "partly_crystallised": false, "strongest_bragg_peak_of_the_cations": 0.171, "closest_pair_across_without_hydrogen": {"atoms": "Se–O", "angstrom": 3.21}, "hydrogens_on_no_anion": 0, "oxygens_with_two_or_more_hydrogens": 0, "quench_ps": 14.4, "structure_from_learned_potential": {"lattice_angstrom": [[11.424, 0.0, 0.0], [-5.712, 9.894, 0.0], [0.0, 0.0, 27.394]], "sites_fractional": [["W", 0.1522, 0.6331, 0.0603], ["Se", 0.8205, 0.2969, 0.9979], ["Se", 0.8195, 0.2985, 0.1201], ["W", 0.3193, 0.9645, 0.0599], ["Se", 0.9884, 0.6331, 0.9983], ["Se", 0.9838, 0.6314, 0.1203], ["W", 0.1525, 0.1304, 0.059], ["Se", 0.8206, 0.7992, 0.9981], ["Se", 0.8191, 0.7978, 0.1196], ["W", 0.3196, 0.4642, 0.0597], ["Se", 0.9865, 0.1317, 0.9981], ["Se", 0.9865, 0.1306, 0.1201], ["W", 0.4866, 0.7987, 0.0603], ["Se", 0.1527, 0.4659, 0.9999], ["Se", 0.1504, 0.4644, 0.1197], ["W", 0.4853, 0.2964, 0.0577], ["Se", 0.1538, 0.9644, 0.9986], ["Se", 0.1523, 0.9647, 0.1205], ["W", 0.6539, 0.6321, 0.0582], ["Se", 0.3183, 0.2984, 0.9981], ["Se", 0.3205, 0.296, 0.1192], ["W", 0.8199, 0.9651, 0.0592], ["Se", 0.485, 0.6317, 0.9989], ["Se", 0.4883, 0.6308, 0.12], ["W", 0.654, 0.1317, 0.0592], ["Se", 0.3192, 0.7968, 0.0001], ["Se", 0.3201, 0.7994, 0.1211], ["W", 0.8217, 0.4645, 0.0581], ["Se", 0.4862, 0.1293, 0.9985], ["Se", 0.4873, 0.1326, 0.1196], ["W", 0.9864, 0.7984, 0.0594], ["Se", 0.6538, 0.4649, 0.9973], ["Se", 0.6528, 0.4619, 0.1163], ["W", 0.9848, 0.2966, 0.0595], ["Se", 0.652, 0.9634, 0.9988], ["Se", 0.6542, 0.9661, 0.1204], ["Al", 0.3872, 0.98, 0.6913], ["Er", 0.8896, 0.7418, 0.6187], ["Al", 0.2948, 0.4817, 0.3421], ["O", 0.1524, 0.3427, 0.5047], ["Al", 0.6018, 0.6926, 0.3443], ["Er", 0.8007, 0.3463, 0.3676], ["Er", 0.3036, 0.5527, 0.5498], ["Er", 0.7842, 0.1182, 0.2618], ["Er", 0.5955, 0.7845, 0.6218], ["O", 0.391, 0.0324, 0.6312], ["O", 0.2775, 0.8039, 0.6852], ["O", 0.5678, 0.0578, 0.2736], ["Er", 0.1166, 0.9704, 0.4896], ["Al", 0.9569, 0.8827, 0.7964], ["Er", 0.6528, 0.8212, 0.8143], ["O", 0.1244, 0.1494, 0.4372], ["N", 0.5682, 0.0764, 0.7091], ["O", 0.4888, 0.8496, 0.781], ["N", 0.6511, 0.6289, 0.3991], ["Er", 0.0094, 0.1583, 0.3647], ["O", 0.5117, 0.7632, 0.2415], ["Al", 0.8622, 0.883, 0.2674], ["O", 0.2952, 0.2294, 0.6946], ["O", 0.8484, 0.9732, 0.4056], ["N", 0.2585, 0.4387, 0.8801], ["O", 0.2664, 0.6132, 0.3118], ["O", 0.4955, 0.7492, 0.8791], ["N", 0.5978, 0.8811, 0.4731], ["O", 0.4031, 0.9232, 0.9012], ["O", 0.7217, 0.0086, 0.6236], ["O", 0.7454, 0.7492, 0.3069], ["Al", 0.0754, 0.3953, 0.7455], ["Al", 0.979, 0.4669, 0.574], ["N", 0.7144, 0.7106, 0.569], ["N", 0.2502, 0.4528, 0.7265], ["Er", 0.13, 0.9214, 0.2855], ["Er", 0.7909, 0.2145, 0.7706], ["O", 0.7619, 0.9341, 0.2371], ["O", 0.5567, 0.1103, 0.5425], ["Er", 0.7611, 0.2658, 0.5084], ["Er", 0.2181, 0.7926, 0.6053], ["O", 0.4042, 0.774, 0.5788], ["O", 0.9099, 0.2331, 0.4553], ["O", 0.2702, 0.8662, 0.3178], ["N", 0.044, 0.9803, 0.7407], ["Er", 0.4289, 0.8915, 0.5128], ["Al", 0.4984, 0.1398, 0.7606], ["O", 0.2486, 0.6679, 0.8239], ["O", 0.1019, 0.8831, 0.6379], ["N", 0.002, 0.0225, 0.303], ["O", 0.4647, 0.6021, 0.8027], ["Er", 0.4401, 0.8453, 0.301], ["Er", 0.3199, 0.6694, 0.7368], ["Er", 0.4914, 0.5666, 0.2413], ["N", 0.0648, 0.151, 0.6348], ["O", 0.9788, 0.2534, 0.2307], ["N", 0.1543, 0.3315, 0.3136], ["O", 0.2946, 0.6671, 0.4841], ["Er", 0.3216, 0.3358, 0.4525], ["Al", 0.7592, 0.6966, 0.7179], ["O", 0.3791, 0.2478, 0.5695], ["O", 0.4509, 0.3142, 0.3934], ["O", 0.2958, 0.1328, 0.2731], ["Er", 0.1045, 0.4766, 0.4538], ["O", 0.9588, 0.4883, 0.511], ["O", 0.8827, 0.6576, 0.6943], ["Er", 0.1123, 0.6595, 0.3497], ["O", 0.9448, 0.8001, 0.2413], ["O", 0.0274, 0.7698, 0.8022], ["N", 0.4702, 0.5273, 0.3204], ["O", 0.2452, 0.225, 0.7953], ["N", 0.9958, 0.3341, 0.808], ["O", 0.5174, 0.7837, 0.6936], ["N", 0.8434, 0.2929, 0.5843], ["O", 0.6381, 0.3724, 0.5312], ["Er", 0.1009, 0.448, 0.2614], ["Er", 0.64, 0.1597, 0.6278], ["O", 0.802, 0.4181, 0.7565], ["Er", 0.4092, 0.4153, 0.7574], ["N", 0.0844, 0.5748, 0.7352], ["O", 0.5474, 0.8077, 0.3623], ["Al", 0.4814, 0.2127, 0.532], ["N", 0.9751, 0.5289, 0.4077], ["Er", 0.6751, 0.0067, 0.4034], ["Er", 0.0809, 0.2115, 0.8376], ["Er", 0.0943, 0.8049, 0.7215], ["N", 0.9643, 0.0351, 0.5219], ["Er", 0.9141, 0.1357, 0.5853], ["O", 0.1328, 0.4868, 0.6], ["N", 0.6648, 0.4017, 0.3246], ["Al", 0.6639, 0.4102, 0.722], ["N", 0.5571, 0.1177, 0.3835], ["Al", 0.5882, 0.9339, 0.7276], ["O", 0.231, 0.8971, 0.5351], ["O", 0.7809, 0.8141, 0.6714], ["Er", 0.5521, 0.489, 0.565], ["O", 0.9907, 0.7522, 0.3365], ["Er", 0.3713, 0.9116, 0.8255], ["Er", 0.9159, 0.4587, 0.6783], ["N", 0.9356, 0.7912, 0.4626], ["Er", 0.0081, 0.5608, 0.8059], ["Er", 0.2067, 0.3691, 0.6531], ["Er", 0.8533, 0.5644, 0.4637], ["Er", 0.8731, 0.8072, 0.3853], ["Er", 0.1504, 0.2032, 0.2549], ["O", 0.7839, 0.7615, 0.7777], ["O", 0.9667, 0.5098, 0.2961], ["Er", 0.4682, 0.6668, 0.4406], ["O", 0.6922, 0.3581, 0.6647], ["Al", 0.0215, 0.1793, 0.4805], ["O", 0.2776, 0.428, 0.2186], ["O", 0.6155, 0.5362, 0.7179], ["Er", 0.2387, 0.108, 0.6258], ["Er", 0.4892, 0.1727, 0.3119], ["Er", 0.9163, 0.0436, 0.697], ["O", 0.8306, 0.174, 0.3411], ["O", 0.5227, 0.3001, 0.7563], ["O", 0.5662, 0.1084, 0.8122], ["O", 0.985, 0.6069, 0.6063], ["N", 0.9398, 0.2751, 0.7039], ["O", 0.4498, 0.5185, 0.5011], ["O", 0.4088, 0.5208, 0.6107], ["O", 0.7472, 0.9945, 0.7558], ["Er", 0.7792, 0.8455, 0.4987], ["Al", 0.2233, 0.1122, 0.7458], ["Er", 0.8288, 0.5954, 0.2843], ["Al", 0.5245, 0.2252, 0.4234], ["O", 0.4052, 0.1707, 0.4735], ["O", 0.9299, 0.9865, 0.838], ["N", 0.2792, 0.4796, 0.4086], ["Al", 0.5668, 0.462, 0.3608], ["N", 0.3156, 0.0111, 0.7501], ["N", 0.675, 0.5465, 0.2209], ["O", 0.6988, 0.3465, 0.4397], ["Al", 0.3555, 0.6083, 0.8473], ["H", 0.7321, 0.6125, 0.194], ["H", 0.6112, 0.8346, 0.235], ["H", 0.2624, 0.4261, 0.1836], ["H", 0.6453, 0.4529, 0.2071], ["H", 0.4752, 0.8093, 0.8985], ["H", 0.3265, 0.4234, 0.8993], ["H", 0.4482, 0.0021, 0.9203], ["H", 0.2017, 0.4485, 0.907]]}, "structure_after_r2scan": {"lattice_angstrom": [[11.424, 0.0, 0.0], [-5.712, 9.894, 0.0], [0.0, 0.0, 27.394]], "sites_fractional": [["W", 0.1184, 0.5841, 0.0592], ["Se", 0.785, 0.2485, 0.9977], ["Se", 0.784, 0.2488, 0.1201], ["W", 0.2843, 0.9152, 0.0587], ["Se", 0.952, 0.5831, 0.9978], ["Se", 0.9504, 0.5829, 0.1199], ["W", 0.117, 0.0822, 0.0587], ["Se", 0.7852, 0.7503, 0.9973], ["Se", 0.7853, 0.7509, 0.1192], ["W", 0.285, 0.4161, 0.0591], ["Se", 0.9512, 0.0831, 0.9976], ["Se", 0.9506, 0.0816, 0.1203], ["W", 0.4509, 0.7501, 0.0587], ["Se", 0.1174, 0.4162, 0.9987], ["Se", 0.1167, 0.4161, 0.1198], ["W", 0.4502, 0.2484, 0.0582], ["Se", 0.1182, 0.9161, 0.9975], ["Se", 0.1176, 0.9158, 0.1198], ["W", 0.6192, 0.5831, 0.0581], ["Se", 0.2835, 0.2495, 0.9976], ["Se", 0.2842, 0.248, 0.1197], ["W", 0.7845, 0.9167, 0.0585], ["Se", 0.4511, 0.5829, 0.9978], ["Se", 0.4541, 0.5843, 0.1193], ["W", 0.6179, 0.0826, 0.0587], ["Se", 0.284, 0.7488, 0.9975], ["Se", 0.2851, 0.7499, 0.1204], ["W", 0.7851, 0.4153, 0.0584], ["Se", 0.4506, 0.082, 0.9979], ["Se", 0.451, 0.0826, 0.1196], ["W", 0.9513, 0.7498, 0.0586], ["Se", 0.6182, 0.4155, 0.9972], ["Se", 0.617, 0.4139, 0.1181], ["W", 0.9503, 0.248, 0.0593], ["Se", 0.6173, 0.9161, 0.9975], ["Se", 0.6182, 0.9165, 0.1198], ["Al", 0.3933, 0.9955, 0.6884], ["Er", 0.8982, 0.7533, 0.6184], ["Al", 0.3089, 0.4966, 0.346], ["O", 0.1651, 0.3598, 0.5055], ["Al", 0.6157, 0.7116, 0.3466], ["Er", 0.8082, 0.3535, 0.3752], ["Er", 0.3167, 0.5689, 0.5504], ["Er", 0.801, 0.1308, 0.2696], ["Er", 0.608, 0.8, 0.6212], ["O", 0.3967, 0.0477, 0.6284], ["O", 0.2862, 0.8184, 0.6824], ["O", 0.5844, 0.0721, 0.2804], ["Er", 0.1267, 0.9905, 0.4917], ["Al", 0.9702, 0.8993, 0.7936], ["Er", 0.6365, 0.8143, 0.8064], ["O", 0.134, 0.1638, 0.4403], ["N", 0.5734, 0.0915, 0.7082], ["O", 0.4825, 0.8575, 0.7771], ["N", 0.6651, 0.651, 0.4018], ["Er", 0.0165, 0.1726, 0.371], ["O", 0.5237, 0.7723, 0.2424], ["Al", 0.8766, 0.898, 0.2713], ["O", 0.3031, 0.2449, 0.6899], ["O", 0.8553, 0.9863, 0.4068], ["N", 0.2612, 0.4441, 0.8754], ["O", 0.2808, 0.6256, 0.3132], ["O", 0.497, 0.7488, 0.8733], ["N", 0.6083, 0.8897, 0.4741], ["O", 0.3994, 0.9096, 0.8968], ["O", 0.7295, 0.0222, 0.6241], ["O", 0.7587, 0.7602, 0.3089], ["Al", 0.0788, 0.4066, 0.7394], ["Al", 0.9925, 0.4816, 0.5741], ["N", 0.7242, 0.723, 0.5683], ["N", 0.2526, 0.4625, 0.7199], ["Er", 0.142, 0.936, 0.2925], ["Er", 0.8005, 0.2287, 0.7656], ["O", 0.7747, 0.9493, 0.2418], ["O", 0.5644, 0.1176, 0.5428], ["Er", 0.7636, 0.2868, 0.5119], ["Er", 0.2286, 0.8109, 0.6034], ["O", 0.4147, 0.7866, 0.5789], ["O", 0.9234, 0.2513, 0.4551], ["O", 0.2826, 0.8758, 0.3196], ["N", 0.0477, 0.9919, 0.7356], ["Er", 0.4407, 0.9005, 0.5136], ["Al", 0.4969, 0.1491, 0.7602], ["O", 0.2475, 0.6725, 0.8193], ["O", 0.108, 0.8934, 0.6354], ["N", 0.0119, 0.0364, 0.3093], ["O", 0.4597, 0.6079, 0.7947], ["Er", 0.4508, 0.8554, 0.3011], ["Er", 0.3227, 0.6782, 0.7316], ["Er", 0.5048, 0.5779, 0.2462], ["N", 0.0652, 0.1595, 0.6345], ["O", 0.9931, 0.2626, 0.236], ["N", 0.164, 0.3455, 0.3194], ["O", 0.3068, 0.68, 0.4855], ["Er", 0.3303, 0.3472, 0.4562], ["Al", 0.77, 0.711, 0.7171], ["O", 0.3652, 0.2489, 0.5678], ["O", 0.4665, 0.3372, 0.3976], ["O", 0.3092, 0.1468, 0.2829], ["Er", 0.1208, 0.4917, 0.4551], ["O", 0.971, 0.5051, 0.5114], ["O", 0.8916, 0.6712, 0.6924], ["Er", 0.124, 0.6704, 0.3485], ["O", 0.9647, 0.8201, 0.2455], ["O", 0.0402, 0.7833, 0.7972], ["N", 0.4845, 0.5434, 0.3233], ["O", 0.2548, 0.2439, 0.7887], ["N", 0.0029, 0.3482, 0.8025], ["O", 0.5265, 0.7959, 0.6921], ["N", 0.8527, 0.3097, 0.585], ["O", 0.6342, 0.3709, 0.5399], ["Er", 0.1159, 0.4579, 0.2653], ["Er", 0.6493, 0.1759, 0.628], ["O", 0.8103, 0.4319, 0.7553], ["Er", 0.412, 0.4246, 0.7494], ["N", 0.0908, 0.5879, 0.7301], ["O", 0.5615, 0.8293, 0.3612], ["Al", 0.4769, 0.2128, 0.5362], ["N", 0.9936, 0.5408, 0.4073], ["Er", 0.6831, 0.0164, 0.4065], ["Er", 0.0949, 0.23, 0.831], ["Er", 0.1032, 0.8171, 0.7181], ["N", 0.9695, 0.0489, 0.5232], ["Er", 0.9173, 0.1479, 0.5855], ["O", 0.145, 0.4959, 0.5979], ["N", 0.6842, 0.4189, 0.3293], ["Al", 0.67, 0.4217, 0.7219], ["N", 0.5818, 0.147, 0.3901], ["Al", 0.59, 0.9468, 0.7256], ["O", 0.2458, 0.9152, 0.5338], ["O", 0.7886, 0.8263, 0.6697], ["Er", 0.5618, 0.5041, 0.5648], ["O", 0.003, 0.7655, 0.3405], ["Er", 0.3604, 0.9132, 0.8207], ["Er", 0.9188, 0.4729, 0.676], ["N", 0.9522, 0.8125, 0.463], ["Er", 0.0145, 0.5701, 0.8002], ["Er", 0.218, 0.3786, 0.6481], ["Er", 0.8853, 0.5891, 0.4616], ["Er", 0.8855, 0.8248, 0.3876], ["Er", 0.1632, 0.2159, 0.2648], ["O", 0.7931, 0.7794, 0.7768], ["O", 0.9904, 0.5368, 0.2922], ["Er", 0.4821, 0.6752, 0.4442], ["O", 0.6979, 0.3698, 0.6645], ["Al", 0.0312, 0.1969, 0.483], ["O", 0.2926, 0.437, 0.2238], ["O", 0.6254, 0.5507, 0.7178], ["Er", 0.236, 0.1153, 0.6247], ["Er", 0.5078, 0.1875, 0.3184], ["Er", 0.9168, 0.0523, 0.6947], ["O", 0.8431, 0.1896, 0.3458], ["O", 0.5275, 0.3118, 0.7554], ["O", 0.5447, 0.1052, 0.8136], ["O", 0.9996, 0.6223, 0.6069], ["N", 0.9328, 0.2846, 0.701], ["O", 0.4598, 0.5306, 0.5025], ["O", 0.4187, 0.5306, 0.6096], ["O", 0.747, 0.0041, 0.7551], ["Er", 0.7912, 0.8584, 0.4989], ["Al", 0.2262, 0.1249, 0.741], ["Er", 0.845, 0.6108, 0.2878], ["Al", 0.5403, 0.2511, 0.4286], ["O", 0.4142, 0.1893, 0.4755], ["O", 0.9727, 0.0143, 0.8369], ["N", 0.2949, 0.4937, 0.4122], ["Al", 0.584, 0.4817, 0.3644], ["N", 0.3156, 0.0227, 0.7454], ["N", 0.6826, 0.5491, 0.2247], ["O", 0.715, 0.379, 0.4453], ["Al", 0.3534, 0.612, 0.8414], ["H", 0.7355, 0.6039, 0.1952], ["H", 0.6236, 0.8452, 0.2379], ["H", 0.2749, 0.4258, 0.1891], ["H", 0.6507, 0.451, 0.2162], ["H", 0.4725, 0.8111, 0.8898], ["H", 0.3304, 0.4304, 0.8944], ["H", 0.4651, 0.9969, 0.9093], ["H", 0.2038, 0.4533, 0.902]]}, "definitions": "The barrier for holes is the channel's valence edge less the insulator's, and that for electrons is the insulator's conduction edge less the channel's. By our own rule, the glass's valence edge passes over one filled level for every 20 anions, which in oxides usually puts it 0.2 to 0.7 eV under the highest, and with nitrogen can put it further. Its conduction edge passes over up to as many empty levels that are spread over fewer than ten atoms.", "run_times": ["r²SCAN and HSE06 on the channel in our DFT code, 2 runs (3 to 12 atoms): 24 to 45 s each on 16 vCPUs (AMD EPYC, Intel Xeon).", "melt, quench and vibrations of the glass with PET-MAD, 6 runs (106 atoms): 1,478 to 2,058 s each on 4 vCPUs (AMD EPYC).", "r²SCAN relaxation of the glass in our DFT code, 6 runs (106 atoms): 102 to 420 s each on 16 vCPUs (AMD EPYC).", "levels of the glass in our DFT code, once with HSE06 and twice with dielectric-dependent PBE0, 6 runs (106 atoms): 199 to 638 s each on 16 vCPUs (AMD EPYC, Intel Xeon).", "melt and quench of the film with PET-MAD, 16 runs (143 atoms): 1,095 to 1,635 s each on 4 vCPUs (AMD EPYC, Intel Xeon).", "relaxation of the sheet on the film with PET-MAD and D3, 16 runs (179 atoms): 256 to 771 s each on 4 vCPUs (AMD EPYC, Intel Xeon).", "r²SCAN+rVV10 relaxation of the stack in our DFT code, 16 runs (179 atoms): 114 to 290 s each on 16 vCPUs (AMD EPYC, Intel Xeon)."]}